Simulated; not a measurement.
{"formula": "Cs4Sc6CCl13", "space_group": "I4_1/amd", "property": "relaxed structure and formation energy", "method": {"name": "r²SCAN+rVV10", "program": "dft", "known_error": "On compounds with a large volume per atom in our tests, it missed measured formation enthalpies by 0.06 eV per atom and volumes by 1.7% on average. Its competing phases and elements may have used any of our builds. Put on one zero, their energies agreed within 0.13 meV per atom in nine of ten, but about one magnetic run in fifty ended in another state."}, "notes": ["A learned potential took the relaxation's first steps, and DFT finished it. No distortion of lower symmetry was looked for, except any that an order of spins or orbitals brings, so the crystal may be unstable against one.", "The hull is built from a list of measured and predicted phases of these elements, in the same method. Most of those were relaxed by a learned potential and then loosely by DFT, which in a few left the potential's cell as it was.", "In our tests the cohesive energies of 22 transition metals missed by 0.4 eV per atom on average, and a compound carries its elements' errors in proportion.", "The states at the Fermi level are averaged over about 0.1 eV.", "A label such as Sc1 counts that element's sites, in the structure's order.", "Our list of phases has no other structure of this formula, so none was compared.", "Without a U, r²SCAN+rVV10 can turn an insulating oxide or halide with moments into a metal.", "r²SCAN+rVV10 can give a metal moments that are too large, or that the real one lacks, and can choose the wrong order."], "caution": "Some of these results are doubtful; see the notes after them.", "structure": {"origin_choice": 2, "cell": {"a": 15.16, "c": 10.301}, "sites": [["Cs", "16g", 0.3422, 0.5922, 0.875], ["Sc", "8e", 0, 0.25, 0.0923], ["Sc", "16h", 0, 0.1024, 0.8764], ["C", "4a", 0, 0.75, 0.125], ["Cl", "4b", 0, 0.25, 0.375], ["Cl", "16g", 0.1682, 0.4182, 0.875], ["Cl", "16h", 0, 0.0811, 0.6258], ["Cl", "16h", 0, 0.0817, 0.1259]], "relaxed_in": "r²SCAN+rVV10", "before_relaxation": {"source": "a calculated one from the Materials Project", "space_group": "I4_1/amd", "origin_choice": 2, "cell": {"a": 15.532, "c": 10.522}, "sites": [["Cs", "16g", 0.3451, 0.5951, 0.875], ["Sc", "8e", 0, 0.25, 0.0887], ["Sc", "16h", 0, 0.1055, 0.8768], ["C", "4a", 0, 0.75, 0.125], ["Cl", "4b", 0, 0.25, 0.375], ["Cl", "16g", 0.1648, 0.4148, 0.875], ["Cl", "16h", 0, 0.0835, 0.629], ["Cl", "16h", 0, 0.0836, 0.1225]]}}, "values": {"formation_energy_eV_per_atom": -2.253, "energy_above_hull_meV_per_atom": 0, "cohesive_energy_eV_per_atom": 4.47, "band_gap_eV": 0.0, "states_at_fermi_level_per_eV_per_atom": 0.27, "unenhanced_sommerfeld_coefficient_mJ_per_K2_per_mol_of_atoms": 0.64, "density_g_per_cm3": 3.58, "volume_Å3_per_atom": 24.66, "magnetic_order": "ferromagnetic", "kind_of_order_is_decided_in_this_method": false, "net_moment_μB_per_formula_unit": 1.0, "dimensions_of_bonding": 3, "is_polar": false, "nearest_neighbours_Å": {"Sc–C": 2.24, "Sc–Cl": 2.57, "Cs–Cl": 3.38}, "neighbours": {"Cs": "10 Cl at 3.38 to 3.73 Å", "Sc1": "1 C at 2.24 Å, 5 Cl (2 at 2.57, 2 at 2.58 and 1 at 2.91 Å) and 4 Sc (2 at 3.15 and 2 at 3.18 Å) [ScCCl₅ octahedron, uneven bonds, angles 82 to 98°]", "Sc2": "1 C at 2.24 Å, 5 Cl at 2.57 to 2.79 Å and 4 Sc (1 at 3.15, 2 at 3.16 and 1 at 3.18 Å) [ScCCl₅ octahedron, angles 82 to 97°]", "C": "6 Sc at 2.24 Å", "Cl1": "2 Sc at 2.91 Å (180° apart) and 4 Cs at 3.38 Å", "Cl2": "2 Sc at 2.57 Å (76° apart) and 3 Cs (2 at 3.69 and 1 at 3.73 Å)", "Cl3": "2 Sc at 2.58 and 2.60 Å (76° apart) and 4 Cs (2 at 3.52 and 2 at 3.55 Å)", "Cl4": "3 Sc (1 at 2.57, 1 at 2.59 and 1 at 2.79 Å) and 2 Cs at 3.51 Å"}, "shortest_distances_of_other_pairs_Å": {"Cs–Cs": 3.8}, "lowest_mixture_of_other_formulas": [{"formula": "Cs3ScCl6", "space_group": "P4_2/m", "share_of_atoms": 0.556, "formation_energy_eV_per_atom": -2.501, "structure_is_from": "our own calculations"}, {"formula": "Sc4CCl5", "space_group": "C2/m", "share_of_atoms": 0.417, "formation_energy_eV_per_atom": -2.031, "structure_is_from": "OQMD"}, {"formula": "Sc", "share_of_atoms": 0.028}], "energy_above_that_mixture_meV_per_atom": -18}, "notes_on_the_results": {"notes": ["Through its 1 C and 5 Cl, Sc1 shares edges with 4 Sc, and corners with 4 Sc (Sc–C/Cl–Sc 172 to 180°). Through its 1 C and 5 Cl, Sc2 shares edges with 5 Sc, and corners with 2 Sc (Sc–C/Cl–Sc 172 to 179°). That count leaves out Cs.", "The formation energy is relative to bcc Cs, hcp Sc (ferromagnetic in r²SCAN+rVV10, unlike the real metal; the moments lower that metal by about 40 meV per Sc atom), graphite and Cl₂ molecules.", "The relaxed crystal is itself among the listed phases, one from the Materials Project, and the Materials Project or the COD lists a sample in its space group.", "The magnetic order is undecided, since the lowest states are too close to rank with confidence.", "Its Fermi level lies about 0.2 eV below a gap of about 0.3 eV, with 2 holes between them for every 48 atoms."]}, "run_times": {"relaxation_and_ground_state": ["The learned potential PET-MAD, first guess at the structure, which DFT may not use (48 atoms): 14 s on 4 vCPUs (AMD EPYC).", "r²SCAN+rVV10 single point, 16 runs: from 9 s (48 atoms, 3×3×3 k-mesh, light settings) to 28 min (96 atoms, 108 k-points, spin-polarised) on 16 vCPUs (AMD EPYC), summing to 39 min.", "r²SCAN+rVV10 relaxation, 2 runs (48 atoms, 32 k-points): 23 s (4 steps) and 65 s (spin-polarised, 5 steps) on 16 vCPUs (AMD EPYC).", "r²SCAN+rVV10 single point with band energies, 2 runs (48 atoms, 6×6×6 k-mesh, spin-polarised): 97 s (bands at 6 k-points) and 2.4 min (bands at 40 k-points) on 16 vCPUs (AMD EPYC).", "Together these used 12 vCPU-hours."]}}